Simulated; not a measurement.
{"formula": "Li2CaZnF6", "space_group": "R3", "property": "effective masses", "method": {"name": "r²SCAN without spin–orbit coupling or phonons, as the bare bands' conductivity masses, averaged over each edge's carriers at 300 K", "program": "The DFT code and BoltzTraP2 26.3.1", "known_error": "We have no test on bands as narrow as its holes', whose masses depend strongly on the functional, and whose real carriers often hop as small polarons, while in our tests the electrons' masses of 12 semiconductors were 8% off HSE06's."}, "notes": ["A carrier's mass is the harmonic mean over directions.", "The distance to the next band is the least at one k-point, among the states within 0.1 eV of the edge.", "Coordinates of k are in the reciprocal axes of the conventional cell.", "The remaining notes are on the crystal's structure and ground state.", "The gap of a halide in r²SCAN is typically 25 to 35% too narrow, by our tests."], "structure": {"cell": {"a": 5.228, "c": 14.049}, "sites": [["Li", "3a", 0, 0, 0], ["Li", "3a", 0, 0, 0.4969], ["Ca", "3a", 0, 0, 0.2146], ["Zn", "3a", 0, 0, 0.7054], ["F", "9b", 0.0079, 0.3228, 0.1011], ["F", "9b", 0.0195, 0.6177, 0.2723]], "relaxed_in": "r²SCAN", "starting_structure": "a calculated one from the Alexandria database"}, "values": {"electron_mass_mₑ": 0.64, "electron_density_of_states_mass_mₑ": 0.63, "effective_density_of_conduction_states_at_300_K_per_cm3": 1.3e+19, "conduction_bottom_at": "Γ", "distance_to_the_next_conduction_band_eV": 2.89, "hole_mass_mₑ": 17, "hole_masses_by_direction_mₑ": {"in the ab plane": 20, "along c": 14}, "hole_density_of_states_mass_mₑ": 21, "effective_density_of_valence_states_at_300_K_per_cm3": 2.4e+21, "valence_top_at": "near k = (0, 0, 0.79)", "distance_to_the_next_valence_band_eV": 0.0}, "ground_state": {"method": "r²SCAN", "program": "dft", "energy_above_hull_meV_per_atom": 50, "magnetic_order": "none"}, "run_times": {"this_property": ["r²SCAN single point with band energies, 2 runs (10 atoms, 98 k-points): 11 s (bands at 78 k-points) and 29 s (bands at 97 k-points) on 4 vCPUs (Intel Xeon).", "r²SCAN single point with band energies, 3 runs (10 atoms, 98 k-points): from 6 s (bands at 251 k-points) to 14 s (bands at 320 k-points) on 16 vCPUs, summing to 31 s.", "BoltzTraP2, band interpolation and Boltzmann transport (10 atoms, 3 bands, 390 irreducible k-points): 9 s on 4 vCPUs (AMD EPYC).", "Together these used 12 vCPU-minutes."]}}